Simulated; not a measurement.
{"formula": "GaAs", "space_group": "F-43m", "property": "a dopant's or impurity's charge states, levels and formation energy", "of": {"defect": "Sr on Ga's site"}, "series": ["Guests on Ga's site in GaAs (F-43m)", "Sr on Ga's site in different crystals"], "results": {"r²SCAN": {"method": {"name": "r²SCAN supercell at one k-point, searched from several starting structures in PBEsol, corrected for its size, and set against HSE06's band edges, with the energies of the states that are stable or nearly so from a larger supercell of 128 atoms at four k-points", "program": "VASP 6.6.1 for the supercells and the alignment of the band edges, and our DFT code for the host's permittivities, gap in HSE06 and competing phases, with our own scripts for the search, the relaxations and the size correction", "known_error": "As it's run here, 23 levels of single acceptors were 0.20 eV from measured ones on average, or 48% of their mean depth, and mostly too deep. It gave no value for 1 more, which may be the harder ones. The tests of the method as it's run here weren't blind: the calculation, and our rules for which values count, were refined after results on those cases had been seen, though nothing was fitted to them. With earlier builds and no larger supercell, a blind test missed our pass mark on 15 acceptors, whose depths were 0.20 eV from measured ones on average (75% of the mean depth), and mostly too large. Localised holes have come out as much as 0.8 eV too deep, which for Zn in Ga₂O₃ was 108% of the measured depth. Formation energies were checked only for 8 interstitial 3d metals in Si, and were 0.43 eV (16%) from measured ones on average, and mostly too low.", "formation_energies": "They are VASP's, all shifted by under 0.01 eV, which is our DFT code's difference from it on single points at a charge of −1, each with its own elements. That is because VASP's PAW files here are lighter."}, "values": {"host_band_gap_in_HSE06_eV": 1.36, "stable_charges": [0, -1], "further_charges_may_be_stable": true, "transition_levels": [{"charges": "0/-1", "rests_on": "the carrier's orbital in the distorted cell without it, which avoids self-interaction", "above_valence_band_eV": 0.6, "below_conduction_band_eV": 0.76, "kind": "hole localised at the defect"}], "formation_energy_with_fermi_level_at_valence_band_top_eV": {"+1": 2.95, "0": 2.87, "-1": 3.46}, "formation_energy_with_fermi_level_in_mid_gap_eV": 2.79, "growth_for_these_energies": {"favours_the_defect": "most", "chemical_potentials_from_elements_at_0_K_eV": {"Sr": -2.41, "Ga": -0.72}, "in_equilibrium_with": ["solid Sr₃Ga₂As₄ from the Materials Project", "solid Sr₃As₄ from the Materials Project"]}, "unpaired_electrons": {"0": 1, "-1": 0}}, "bader_charges": {"method": "Bader's partition of r²SCAN's density in our DFT code, on VASP's structures and spins, in units of e. They are usually much smaller than formal charges.", "by_the_cell's_charge": {"−1": {"guest": 1.38, "atom_that_it_replaces": 0.77, "nearest_neighbours": [{"element": "Ga", "count": 2, "mean_charge": 0.65, "in_the_perfect_crystal": 0.77}, {"element": "As", "count": 4, "mean_charge": -0.91, "in_the_perfect_crystal": -0.77}]}}}, "second_code": {"method": "Our DFT code repeated the stable states in r²SCAN as single points on VASP's structures and spins, with its own PAW files and its own energies of the elements. It then searched each for a lower electronic state, with the spin free and the atoms held. The structures, the band edges, any change in a larger supercell and any hydrogen-like estimate are taken from the first calculation, so those aren't checked. For a localised carrier only the closed shell at its structure was repeated, since its energy is taken from that.", "levels_above_valence_band": {"(0/−1)": {"VASP_eV": 0.6, "dft_eV": 0.59, "difference_as_percent_of_the_gap": -0.5}}, "formation_energy_from_the_elements_in_mid_gap": {"VASP_eV": 1.1, "dft_eV": 1.1, "difference_as_percent": 0.2}, "search_by_charge": {"−1": "It found no state more than 0.05 eV lower."}}}, "HSE06": {"method": {"name": "HSE06 supercell at one k-point, with the atoms relaxed from where r²SCAN left them after a search in PBEsol, and corrected for its size, with r²SCAN's changes of energy in a larger supercell of 128 atoms at four k-points", "program": "Our DFT code, after the semilocal runs in VASP 6.6.1, with our own scripts for the search, the relaxations and the size correction", "known_error": "As it's run here, 22 levels of single acceptors were 0.12 eV from measured ones on average, or 29% of their mean depth. It gave no value for 2 more, which may be the harder ones. The tests of the method as it's run here weren't blind: the calculation, and our rules for which values count, were refined after results on those cases had been seen, though nothing was fitted to them. It usually binds a localised hole less deeply than the study in r²SCAN does."}, "values": {"host_band_gap_eV": 1.36, "stable_charges": [0, -1], "further_charges_may_be_stable": true, "transition_levels": [{"charges": "0/-1", "above_valence_band_eV": 0.51, "below_conduction_band_eV": 0.84}], "capture_of_a_carrier": {"charge_before": 0, "captures": "electron", "zero_phonon_line_eV": 0.84, "relaxation_energy_eV": 0.43, "mean_phonon_energy_meV": 17, "huang_rhys_factor": 25.3, "classical_barrier_to_nonradiative_capture_eV": 0.1, "emission_peak_if_radiative_eV": 0.42}}}, "DD-RSH-CAM": {"method": {"name": "DD-RSH-CAM supercell at one k-point, with the atoms relaxed from where r²SCAN left them after a search in PBEsol, and corrected for its size, with r²SCAN's changes of energy in a larger supercell of 128 atoms at four k-points", "program": "Our DFT code, after the semilocal runs in VASP 6.6.1, with our own scripts for the search, the relaxations and the size correction", "known_error": "As it's run here, 20 levels of single acceptors were 0.53 eV from measured ones on average, or 122% of their mean depth, and mostly too deep. We count that as a miss. It gave no value for 4 more, which may be the harder ones. The tests of the method as it's run here weren't blind: the calculation, and our rules for which values count, were refined after results on those cases had been seen, though nothing was fitted to them. Localised holes have come out over 1 eV too deep, which for Li in MgO is over 150% of the measured depth."}, "values": {"host_band_gap_eV": 1.57, "stable_charges": [1, 0, -1], "further_charges_may_be_stable": true, "transition_levels": [{"charges": "+1/0", "above_valence_band_eV": 0.06, "below_conduction_band_eV": 1.52}, {"charges": "0/-1", "above_valence_band_eV": 0.59, "below_conduction_band_eV": 0.98}]}}}, "formation_energy_from_the_elements_in_mid_gap": {"about": "The guest comes from its element at 0 K, and any atom that it replaces returns to its own, so no compound limits their chemical potentials. The Fermi level is in the middle of HSE06's gap, and each method has its own lowest charge there. The elements have r²SCAN's structures and magnetic orders in each method, but for weak moments and moves worth under 0.05 eV, and any change that r²SCAN found in a larger supercell is added in each. Unless it's noted otherwise, the r²SCAN and rev-vdW-DF2 values are VASP's, shifted by our DFT code's difference from it on single points in r²SCAN. The HSE06 value comes from the same code and supercells as its levels, with no dispersion forces. The rev-vdW-DF2 value comes from single points in VASP on r²SCAN's structures and spins, at each charge within 0.5 eV of the lowest in r²SCAN. HSE06's and rev-vdW-DF2's formation energies haven't been checked against measurements.", "r²SCAN": {"program": "VASP, shifted towards our DFT code", "charge": -1, "energy_eV": 1.1}, "HSE06": {"program": "our DFT code", "charge": -1, "energy_eV": 1.36, "by_charge_with_fermi_level_at_valence_band_top_eV": {"0": 1.52, "−1": 2.04}}, "rev-vdW-DF2": {"program": "VASP, shifted towards our DFT code", "charge": -1, "energy_eV": 0.89}, "agreement": {"on_the_sign": "they agree", "spread_eV": 0.47, "spread_as_percent_of_the_mean_size": 42}}, "explaining_quantities": {"about": "These are for the first supercell, and the charges that came out stable, except those whose energy is only an estimate. Each functional relaxes from the last one's structure, and stops once it's predicted to gain under 8 meV more (16 in r²SCAN, after its first step), so distances may be a few hundredths of an Å off its own minimum, or still the last one's. One k-point can split bonds that should be equal, by as much as 6% for a soft centre in a narrow gap, and so a splitting of that size doesn't show a real distortion. A guest's move off its site may be false too. Orbitals are Kohn–Sham ones at the supercell's one k-point, which misses the band edges, and count from that functional's own valence-band top with no correction for the cell's charge, so they aren't transition levels. The nearest atoms needn't all be bonded.", "host_band_edges_on_r²SCAN's_structure_with_the_mean_potentials_aligned": {"r²SCAN": {"valence_band_top_eV": 0.0, "conduction_band_bottom_eV": 0.93}, "HSE06": {"valence_band_top_eV": -0.17, "conduction_band_bottom_eV": 1.19}}, "host_static_permittivity_in_r²SCAN_principal_values": [13.6, 13.6, 13.6], "r²SCAN": {"moments_and_shares": "within VASP's atomic spheres", "nearest_atoms_of_the_replaced_atom_Å": {"As": [2.45, 2.45, 2.45, 2.45]}, "by_charge": {"0": {"nearest_atoms_Å": {"As": [2.79, 2.81, 2.95, 2.96], "Ga": [3.44, 3.47]}, "guest_off_its_site_Å": 1.02, "largest_move_of_a_host_atom_Å": 0.96, "percent_of_the_trapped_carrier_on_the_guest": 7}, "-1": {"nearest_atoms_Å": {"As": [2.81, 2.86, 2.9, 2.92], "Ga": [3.37, 3.41]}, "largest_move_of_a_host_atom_Å": 1.29, "the_cell's_moment_μB": 0, "highest_filled_orbital": {"eV": 0.23, "percent_on_the_guest": 6}, "lowest_empty_orbital": {"eV": 1.85, "percent_on_the_guest": 1}}}}, "HSE06": {"moments_and_shares": "Hirshfeld's and Voronoi's, in our DFT code", "nearest_atoms_of_the_replaced_atom_Å": {"As": [2.45, 2.45, 2.45, 2.45]}, "by_charge": {"0": {"nearest_atoms_Å": {"As": [2.8, 2.82, 2.95, 2.96], "Ga": [3.45, 3.48]}, "guest_off_its_site_Å": 1.02, "largest_move_of_a_host_atom_Å": 0.96, "the_cell's_moment_μB": 1, "moment_on_the_guest_μB": 0.07, "highest_filled_orbital": {"eV": 0.29, "percent_on_the_guest": 5}, "lowest_empty_orbital": {"eV": 1.12, "percent_on_the_guest": 6}}, "-1": {"nearest_atoms_Å": {"As": [2.82, 2.86, 2.9, 2.92], "Ga": [3.37, 3.41]}, "largest_move_of_a_host_atom_Å": 1.3, "the_cell's_moment_μB": 0, "highest_filled_orbital": {"eV": 0.17, "percent_on_the_guest": 5}, "lowest_empty_orbital": {"eV": 2.29, "percent_on_the_guest": 2}}}}, "DD-RSH-CAM": {"moments_and_shares": "Hirshfeld's and Voronoi's, in our DFT code", "nearest_atoms_of_the_replaced_atom_Å": {"As": [2.45, 2.45, 2.45, 2.45]}, "by_charge": {"+1": {"nearest_atoms_Å": {"As": [2.88, 2.93, 3.01, 3.01, 3.36, 3.37], "Ga": [3.41, 3.42, 3.48, 3.48]}, "guest_off_its_site_Å": 1.25, "largest_move_of_a_host_atom_Å": 1.07, "the_cell's_moment_μB": 0, "highest_filled_orbital": {"eV": -0.32, "percent_on_the_guest": 0}, "lowest_empty_orbital": {"eV": 1.5, "percent_on_the_guest": 6}}, "0": {"nearest_atoms_Å": {"As": [2.8, 2.82, 2.93, 2.94], "Ga": [3.44, 3.47]}, "guest_off_its_site_Å": 1.05, "largest_move_of_a_host_atom_Å": 0.97, "the_cell's_moment_μB": 1, "moment_on_the_guest_μB": 0.07, "highest_filled_orbital": {"percent_on_the_guest": 5}, "lowest_empty_orbital": {"eV": 1.21, "percent_on_the_guest": 6}}, "-1": {"nearest_atoms_Å": {"As": [2.81, 2.85, 2.88, 2.9], "Ga": [3.35, 3.39]}, "largest_move_of_a_host_atom_Å": 1.32, "the_cell's_moment_μB": 0, "highest_filled_orbital": {"eV": 0.19, "percent_on_the_guest": 5}, "lowest_empty_orbital": {"eV": 2.33, "percent_on_the_guest": 3}}}}}, "structure": {"host": {"relaxed_in": "r²SCAN", "relaxed_by": "our DFT code", "cell": {"a": 5.668}, "sites": [["Ga", "4a", 0, 0, 0], ["As", "4c", 0.25, 0.25, 0.25]], "starting_structure": "a measured one from the Crystallography Open Database"}, "defect_in_r²SCAN": {"supercell_vectors_Å": [[-8.502, 0.0, 8.502], [0.0, 8.502, 8.502], [-8.502, 8.502, 0.0]], "the_16_nearest_atoms_from_the_guest_by_charge_Å": {"0": [["As", 1.9, -0.61, -1.95], ["As", -1.91, -0.87, 1.87], ["As", 1.4, 2.31, 1.18], ["As", -1.21, 2.29, -1.43], ["Ga", 0.07, -1.92, 2.86], ["Ga", -2.9, -1.91, -0.12], ["Ga", 3.06, -1.86, -0.2], ["Ga", 0.15, -1.85, -3.11], ["As", 1.49, -3.16, 1.23], ["As", -1.28, -3.15, -1.54], ["Ga", 2.9, 1.07, 2.65], ["Ga", -2.79, 1.19, 2.74], ["Ga", -2.69, 1.07, -2.93], ["As", 1.51, -0.39, 4.11], ["As", -4.16, -0.39, -1.56], ["Ga", 3.03, 1.15, -3.07]], "-1": [["As", 1.89, -0.69, -1.96], ["As", -1.8, -1.39, 1.74], ["As", 1.69, 2.15, 0.96], ["As", -1.02, 2.12, -1.73], ["Ga", 0.37, -2.19, 2.53], ["Ga", -2.58, -2.18, -0.44], ["Ga", -2.51, 0.83, 2.45], ["Ga", 3.24, -2.04, -0.5], ["Ga", 0.44, -2.05, -3.31], ["As", 1.79, -3.44, 0.96], ["As", -1.01, -3.44, -1.86], ["Ga", 3.16, 0.85, 2.38], ["Ga", -2.44, 0.84, -3.22], ["As", 1.78, -0.64, 3.82], ["Ga", 0.41, 3.61, 2.38], ["As", -3.88, -0.64, -1.84]]}}}, "notes": {"on all the methods": ["Charges from +1 to −1 were calculated, in a supercell of 54 atoms whose images lie 12.0 Å apart. There, at one mean-value k-point, away from Γ, VASP relaxed 49 defect structures with PBEsol, and then, with r²SCAN, the best at each charge that the defect held. A relaxation stops, often at its first step in the second functional, once it is predicted to gain under 4 meV more in the first or 8 meV in the second (16 after its first step), and that gain is counted. One that runs out of steps may have up to 50 meV left. The size correction (after Kumagai and Oba) uses a static permittivity of 13.6. Of the structures in PBEsol, 36 began from random distortions, at charges of +1, 0 and −1. Where PBEsol left other forms near the best there, the lowest few were relaxed in r²SCAN too. Last, four in PBEsol began from the best structure of a nearby charge. That stage found no clearly lower state that is counted. Since the first supercell's size can decide between close structures, one more of them, at a charge of +1, was relaxed in r²SCAN in a larger one too. No clearly lower state came of that.", "At a charge of +1 the larger supercell changed the energy by far more than is usual, so the two cells may have relaxed to different structures, and the energies and levels there are less sure.", "Only the nearest neighbours are listed, so longer bonds may be left out.", "Every value leaves out spin–orbit coupling, which in r²SCAN narrows the host's gap by 0.11 eV (11%).", "The host was relaxed with its symmetry kept. On a coarser k-mesh that both codes took, VASP's gap with the supercell's PAW files differs from our DFT code's in HSE06 by −0.016 eV (−1.2%), and in DD-RSH-CAM by −0.075 eV (−4.7%). The conduction-band bottom is set by our DFT code's gap, so depths below it from VASP's cells would change by as much against VASP's own.", "DD-RSH-CAM's share of exact exchange comes from the electronic permittivity in r²SCAN, and wasn't made self-consistent. Fitted to the screening in the random-phase approximation on r²SCAN's bands, its inverse range is 1.20 Å⁻¹.", "The search can still miss a lower structure. In 91 settled defects of a random sample, twelve further random starting structures at each charge that they held lowered the least energy at some Fermi level by over 0.1 eV in 11, in r²SCAN's first supercell. The median of those falls was 0.4 eV (17% of the gap), and the largest 1.9 eV. Counting unstable charges too, 27 of 424 states fell by over 0.1 eV. This record's values include no such further random structures.", "To scale any error here, 0.1 eV is 7.4% of this crystal's gap in HSE06. The tests and other runs of ours that the methods' notes cite mostly used earlier builds of the programs."], "on r²SCAN": ["Aligned by the mean electrostatic potential, HSE06's valence-band top lies 0.17 eV below r²SCAN's, and its conduction-band bottom 0.25 eV above r²SCAN's, whose gap is 0.93 eV with the supercell's settings. Unless it is said below, a deep level stays put while those edges move, so its depth changes by that edge's shift.", "With r²SCAN, VASP also relaxed the states that are stable or nearly so in a larger supercell, of 128 atoms whose images lie 16.0 Å apart, and corrected them likewise. That changed their energies by +0.87 eV at +1, +0.31 eV at 0, +0.17 eV at 0 with the hole trapped and −0.02 eV at −1. In that cell they and the perfect crystal were last relaxed with four k-points in place of one, which by itself changed their energies by up to 0.32 eV, except that a state with a trapped or a widely spread carrier kept one, and takes that change from a state without it. The results include those changes, while the structures and the relaxation that follows a capture are the first cell's. Any other charge takes the change of the nearest one that was repeated without a trapped carrier. Counting from the valence-band top, the first cell alone gave (+1/0) at 0.62 eV; (0/−1) at 0.79 eV. A still larger cell might move (0/−1) by up to as much again, either way.", "At the level (0/−1) the hole is localised on and around one As (one with 3 Ga and 1 Sr neighbours). Its energy is taken from the orbital that it empties, in the distorted cell with that orbital filled, since r²SCAN would spread it out, and moves with the valence-band top from r²SCAN to HSE06. It isn't known whether the defect can turn positive, since no starting structure put a second hole into the first one's distortion.", "At a charge of −1, it has 4 As at 2.81 to 2.92 Å and 2 Ga at 3.37 to 3.41 Å, where Ga had 4 As at 2.45 Å, and lies 1.0 Å off the site, and one As atom has moved 1.3 Å away from the defect's site. At a charge of 0 the defect has the localised hole. 24% of its orbital is on one As, with 29% in all on two more As and 7% on one Sr, up to 5.4 Å away. The first As's 3 bonds to Ga, of 2.45 Å, shorten by between 0.00 and 0.04 Å, and its bond to Sr, of 2.86 Å, shortens by 0.05 Å. The As moves 0.33 Å relative to those neighbours.", "At a charge of +1 it or the atoms near it can rearrange, but the best such structure that was found misses being stable by 0.08 eV where it comes nearest: it has 6 As at 2.86 to 3.41 Å and 4 Ga at 3.42 to 3.48 Å, where Ga had 4 As at 2.45 Å, and lies 1.2 Å off the site, and one As atom has moved 1.0 Å away from the defect's site, and two As have formed a bond of 2.81 Å.", "The following capture's numbers are only for information, and aren't settled, since the carrier is loosely trapped, and in an earlier test in GaN such a one's emission came out 0.8 eV too low, or 23% of its gap. At a charge of 0 the defect can capture an electron from the conduction-band bottom, which frees 0.76 eV. The atoms then move, by 6.9 amu^½ Å in mass-weighted distance, and give 0.36 eV to phonons, so the emission peaks at 0.40 eV. Of that relaxation, 0.04 eV is the correction for the cell's size, mostly for the ions' polarisation beyond it. The motion and its forces are only those within the cell. By the forces that set off that motion, the phonons' mean energy is 16 meV, and so the Huang–Rhys factor is 22. That makes the band 0.18 eV wide at half its height in the cold, and 0.33 eV at 300 K. The two states' parabolas cross 0.11 eV up, which is the classical barrier to capture without light. Any error in HSE06's gap passes into these energies.", "The supercell's shape and volume were held, and the strain around this Sr reaches its images, so the formation energies may be too high or too low.", "In GaN, two holes that spread as far over their neighbours as this one still came out about 0.2 eV too deep, or 6% of its gap, in the larger supercell.", "The chemical potentials rest on energies at 0 K in r²SCAN, by our DFT code, of the elements, the host and any competing phases, each relaxed within its symmetry and searched for lower magnetic states in small cells. Those phases were picked from lists of known and predicted crystals by earlier calculations and learned potentials' estimates, so one may have been missed. Unmeasured cells that seem to be only the host with a little of the guest weren't counted."], "on HSE06": ["Our DFT code then relaxed the perfect cell and four of the defect's structures in HSE06, on the same lattice. The perfect cell's atoms hardly moved. The valence-band top is the perfect cell's highest level, moved by HSE06's step from its k-point to the true top, and the gap of 1.4 eV is HSE06's by our DFT code.", "At each structure's end our DFT code searched for a lower electronic state, with the net spin free. The atoms were held in that search, so it can miss a state that is lower only once they have moved. For the states that count it found none more than 0.03 eV lower.", "With r²SCAN, VASP also relaxed the states that are stable or nearly so in a larger supercell, of 128 atoms whose images lie 16.0 Å apart, and corrected them likewise. That changed their energies by +0.87 eV at +1, +0.17 eV at 0 and −0.02 eV at −1. In that cell they and the perfect crystal were last relaxed with four k-points in place of one, which by itself changed their energies by up to 0.32 eV, except that a state with a trapped or a widely spread carrier kept one, and takes that change from a state without it. HSE06 wasn't run in that cell, and its energies at those charges are given the same changes. A still larger cell might move a level by up to as much again, either way. Any other charge takes the change of the nearest one that was repeated without a trapped carrier. Where its own hole is spread and not trapped, that state takes the change of the one without it.", "As the Fermi level rises through the gap, the defect's charge goes from 0 to −1. (0/−1) lies 0.51 eV above the valence-band top and 0.84 eV below the conduction-band bottom. No positive state was found to be stable in the gap (but no starting structure put a second hole into the first one's distortion).", "Counting from the valence-band top, the study from r²SCAN's energies, in the same gap, has (0/−1) at 0.60 eV. That study's energy at a charge of 0 isn't plain r²SCAN's, whose self-interaction tends to spread a carrier. The trapped hole's energy is taken from its orbital, as calculated in the same structure without that carrier.", "At a charge of −1, it has 4 As at 2.82 to 2.92 Å and 2 Ga at 3.37 to 3.41 Å, where Ga had 4 As at 2.45 Å, and lies 1.0 Å off the site, and one As atom has moved 1.3 Å away from the defect's site. At a charge of 0, with one unpaired electron and 61% of the atoms' spin on three As, it has 4 As at 2.80 to 2.96 Å, where Ga had 4 As at 2.45 Å, and lies 1.0 Å off the site, and one As atom has moved 1.0 Å away from the defect's site.", "The defect's own relaxation in HSE06 gained 0.02 eV at +1, 0.01 eV at 0 and 0.01 eV at −1. With self-interaction taken out, the study in r²SCAN traps a hole 0.60 eV from the valence-band top, at a charge of 0. Methods can differ by half an eV or more on such a carrier, even on one structure.", "At a charge of 0 the defect can capture an electron from the conduction-band bottom, which frees 0.84 eV. The atoms then move, by 7.5 amu^½ Å in mass-weighted distance, and give 0.43 eV to phonons, so the emission peaks at 0.42 eV. Of that relaxation, 0.03 eV is the correction for the cell's size, mostly for the ions' polarisation beyond it. The motion and its forces are only those within the cell. By the forces that set off that motion, the phonons' mean energy is 17 meV, and so the Huang–Rhys factor is 25. That makes the band 0.20 eV wide at half its height in the cold, and 0.36 eV at 300 K. The two states' parabolas cross 0.10 eV up, which is the classical barrier to capture without light. Any error in HSE06's gap passes into these energies. Stiff modes rule the phonons' mean energy, so the Huang–Rhys factor is a lower bound. This hybrid's light, as it's calculated here, wasn't checked against measurement. This capture's relaxation rests on one k-point in the first supercell, and has no usable check on more. "], "on DD-RSH-CAM": ["Our DFT code then relaxed the perfect cell and four of the defect's structures in DD-RSH-CAM, on the same lattice. The perfect cell's atoms hardly moved. The valence-band top is the perfect cell's highest level, moved by DD-RSH-CAM's step from its k-point to the true top, and the gap of 1.6 eV is DD-RSH-CAM's by our DFT code. DD-RSH-CAM's share of exact exchange falls from 100% at short range to 9% at long range, which is the inverse of the crystal's electronic permittivity, and is half way between at 0.4 Å.", "At each structure's end our DFT code searched for a lower electronic state, with the net spin free. The atoms were held in that search, so it can miss a state that is lower only once they have moved. For the states that count it found none more than 0.03 eV lower.", "With r²SCAN, VASP also relaxed the states that are stable or nearly so in a larger supercell, of 128 atoms whose images lie 16.0 Å apart, and corrected them likewise. That changed their energies by +0.87 eV at +1, +0.17 eV at 0 and −0.02 eV at −1. In that cell they and the perfect crystal were last relaxed with four k-points in place of one, which by itself changed their energies by up to 0.32 eV, except that a state with a trapped or a widely spread carrier kept one, and takes that change from a state without it. DD-RSH-CAM wasn't run in that cell, and its energies at those charges are given the same changes. A still larger cell might move a level by up to as much again, either way. Any other charge takes the change of the nearest one that was repeated without a trapped carrier. Where its own hole is spread and not trapped, that state takes the change of the one without it.", "As the Fermi level rises through the gap, the defect's charge goes from +1 to 0, then −1. (+1/0) lies 0.06 eV above the valence-band top and 1.52 eV below the conduction-band bottom. (0/−1) lies 0.59 eV above the valence-band top and 0.98 eV below the conduction-band bottom.", "Counting from the valence-band top, the study from r²SCAN's energies, in HSE06's gap of 1.4 eV, has (0/−1) at 0.60 eV. That puts (0/−1) 0.76 eV below HSE06's conduction-band bottom. That study's energy at a charge of 0 isn't plain r²SCAN's, whose self-interaction tends to spread a carrier. The trapped hole's energy is taken from its orbital, as calculated in the same structure without that carrier.", "At a charge of −1, it has 4 As at 2.81 to 2.90 Å and 2 Ga at 3.35 to 3.39 Å, where Ga had 4 As at 2.45 Å, and lies 1.0 Å off the site, and one As atom has moved 1.3 Å away from the defect's site. At a charge of 0, with one unpaired electron and 61% of the atoms' spin on three As, it has 4 As at 2.80 to 2.94 Å, where Ga had 4 As at 2.45 Å, and lies 1.0 Å off the site, and one As atom has moved 1.0 Å away from the defect's site. At a charge of +1, it has 6 As at 2.88 to 3.37 Å and 4 Ga at 3.41 to 3.48 Å, where Ga had 4 As at 2.45 Å, and lies 1.2 Å off the site, and one As atom has moved 1.1 Å away from the defect's site, and two As have formed a bond of 2.77 Å.", "The defect's own relaxation in DD-RSH-CAM gained 0.04 eV at +1, 0.02 eV at 0 and 0.01 eV at −1. With self-interaction taken out, the study in r²SCAN traps a hole 0.60 eV from the valence-band top, at a charge of 0. Methods can differ by half an eV or more on such a carrier, even on one structure.", "At a charge of 0 the defect can capture an electron from the conduction-band bottom, which frees 0.98 eV. The atoms then move, by 7.7 amu^½ Å in mass-weighted distance, and give 0.42 eV to phonons, so the emission peaks at 0.56 eV. Of that relaxation, 0.03 eV is the correction for the cell's size, mostly for the ions' polarisation beyond it. The motion and its forces are only those within the cell. By the forces that set off that motion, the phonons' mean energy is 17 meV, and so the Huang–Rhys factor is 26. That makes the band 0.20 eV wide at half its height in the cold, and 0.35 eV at 300 K. The two states' parabolas cross 0.19 eV up, which is the classical barrier to capture without light. Any error in DD-RSH-CAM's gap passes into these energies. Stiff modes rule the phonons' mean energy, so the Huang–Rhys factor is a lower bound. This hybrid's light, as it's calculated here, wasn't checked against measurement. This capture's relaxation rests on one k-point in the first supercell, and has no usable check on more. ", "No starting structure put a second hole into the first one's distortion, so a state with two may lie lower than any here, which would deepen its level or add one.", "The level (+1/0) lies so near the valence-band top that the charge +1 may not be stable.", "This Sr has no valence electron left to give once the defect's charge is −1, so at +1 the further holes are on the host's atoms."]}, "run_times": ["HSE06 single point, with a search for lower states, in our DFT code (54 atoms): 153 s on 8 vCPUs (AMD EPYC).", "HSE06 relaxation, with a search for lower states, in our DFT code (54 atoms): 97 s on 8 vCPUs (AMD EPYC).", "HSE06 band edges of the host in our DFT code (2 atoms): 4 s on 16 vCPUs (AMD EPYC).", "HSE06 relaxation, with a search for lower states, in our DFT code, 4 runs (54 atoms): 11 to 19 s each on one H200.", "DD-RSH-CAM single point, with a search for lower states, in our DFT code (54 atoms): 197 s on 8 vCPUs (AMD EPYC).", "DD-RSH-CAM relaxation, with a search for lower states, in our DFT code (54 atoms): 93 s on 8 vCPUs (AMD EPYC).", "DD-RSH-CAM band edges of the host in our DFT code (2 atoms): 6 s on 16 vCPUs (AMD EPYC).", "DD-RSH-CAM relaxation, with a search for lower states, in our DFT code, 4 runs (54 atoms): 19 to 33 s each on one H200.", "HSE06 single point, with a search for lower states, in our DFT code (54 atoms): 9 s on one H200.", "DD-RSH-CAM single point, with a search for lower states, in our DFT code (54 atoms): 10 s on one H200.", "HSE06 single point of a reference in our DFT code, 2 runs (1 to 4 atoms): 14 to 23 s each on 8 vCPUs (AMD EPYC, Intel Xeon).", "r²SCAN single point, with a search for lower states, in our DFT code, 3 runs (54 atoms): 32 s each on 8 vCPUs (AMD EPYC).", "r²SCAN single point of a reference in our DFT code, 2 runs (1 to 4 atoms): 2 to 4 s each on 8 vCPUs (AMD EPYC)."]}